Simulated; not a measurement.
{"material": "amorphous Al₆₃Sr₃₇ oxide", "family": "silicate glasses and oxynitrides", "design": {"base": "Al", "second": "Sr", "second_percent": 37, "third": null, "third_percent": 0, "fourth": null, "fourth_percent": 0, "nitrogen": 0}, "nominal_atomic_percent": {"Al": 27.21, "O": 56.8, "Sr": 15.98}, "method": "One cell of this glass, which learned potentials quenched from the melt and DFT then relaxed. One cell's values scatter about the glass's. Springs kept the hot anions from pairing. So fast a quench leaves more disorder than a real glass has, and the composition may really crystallise or unmix. VASP then calculated the cells in r²SCAN+rVV10 at one k-point, without spin. A cell counts as relaxed if no force is over 0.15 eV/Å. A learned potential proposes how the ions follow a strain or a field, and directions in which it slides are pinned. That can leave one cell's modulus a fifth too high. The moduli are Voigt's averages, an upper bound. Neighbours are counted within 1.32 times the cation's usual distance to its three nearest anions, and their means are over the cations. The mean bond length averages each kind of bond's median. The formation energy is from the elements' crystals and molecules, whose runs had their own cutoff and k-meshes, with no correction. The electrons' responses are plain r²SCAN's. The spectrum is of independent electrons on a finer mesh, with the empty bands raised by HSE06's shift. Tauc's line is fitted where α is 30,000 to 200,000 per cm, and no gap is given where it ends well below the cells' lowest transitions. The index is at 633 nm, from ε∞ in a finite field, with that spectrum's dispersion.", "check_against_measurements": {"summary": "Against measurements on dense films and bulk glasses of oxides and oxynitrides, this method's mean error, and its root-mean-square error in a change, were: density 1% low and 5% (45 cases); Young's modulus 18% low and 21% (29 cases); index 1% high and 3% (34 cases); dielectric constant κ 3% low and 37% (76 cases); Tauc gap 13% low and 23% (31 cases, and 1 with no value). Over amorphous materials of all sorts, they were 1% high and 2% for 50 bond lengths, and 1% high and 13% for 53 coordination numbers. No formation energy or thermal conductivity was compared.", "properties": {"density": {"bar": "met", "least_change_taken_as_resolved": "12%"}, "Young's modulus": {"bar": "missed, with an error in a change of 21% (23% among films), against a bar of 11% and 64% for predicting no change", "least_change_taken_as_resolved": "26%"}, "refractive index": {"bar": "missed, with an error in a change of 4.1% among films, against a bar of 3.5% and 19% for predicting no change", "least_change_taken_as_resolved": "7%"}, "dielectric constant κ": {"bar": "missed, with an error in a change of 37% (45% among films), against a bar of 15% and 90% for predicting no change", "least_change_taken_as_resolved": "45%"}, "Tauc gap": {"bar": "missed, with an error in a change of 23%, against a bar of 9% and 39% for predicting no change", "least_change_taken_as_resolved": "26%"}, "mean bond length": {"bar": "missed, with an error in a change of 2.7% among films, against a bar of 2% and 22% for predicting no change", "least_change_taken_as_resolved": "4%"}, "mean coordination number": {"bar": "missed, with an error in a change of 13% (15% among films), against a bar of 10% and 69% for predicting no change", "least_change_taken_as_resolved": "17%"}}}, "atoms_in_the_cell": {"Al": 26, "O": 55, "Sr": 16}, "density_g_per_cm3": 3.495, "youngs_modulus_gpa": 74.436, "mean_coordination": 4.833, "mean_bond_length_angstrom": 2.144, "formation_energy_ev_per_atom": -3.231, "static_dielectric_constant": 8.727, "refractive_index": 1.669, "tauc_gap_ev": 5.081, "bulk_modulus_gpa": 61.737, "shear_modulus_gpa": 28.65, "electronic_dielectric_constant": 2.733, "hse06_gap_between_levels_at_gamma_ev": 4.775, "failures": [], "structure_from_the_learned_potential": {"cubic_cell_side_angstrom": 11.255, "positions_angstrom": {"Al": [[5.486, 8.435, 0.342], [1.494, 7.229, 8.616], [6.757, 1.0, 7.689], [5.459, 1.519, 10.462], [3.417, 4.646, 3.883], [9.001, 3.42, 4.669], [8.277, 3.136, 7.591], [1.119, 6.812, 4.226], [6.028, 4.081, 8.647], [9.341, 6.57, 4.072], [9.348, 11.045, 6.629], [3.113, 1.216, 3.723], [4.296, 0.172, 1.029], [10.952, 2.408, 0.313], [2.028, 1.534, 6.822], [3.025, 4.403, 8.302], [8.034, 8.187, 10.004], [6.612, 9.632, 2.406], [9.937, 8.964, 8.588], [7.901, 6.77, 1.373], [0.098, 1.001, 4.441], [5.318, 10.377, 5.349], [0.835, 4.852, 10.105], [1.177, 0.179, 1.706], [10.843, 2.544, 8.699], [7.174, 8.585, 5.573]], "O": [[6.365, 9.497, 4.138], [11.22, 7.948, 7.986], [0.385, 1.971, 7.266], [1.748, 5.112, 4.371], [2.66, 8.491, 8.29], [6.641, 7.993, 1.663], [11.13, 4.191, 0.192], [4.368, 0.241, 4.431], [2.883, 3.056, 7.129], [11.105, 4.313, 8.715], [8.415, 8.08, 8.292], [5.648, 0.168, 6.711], [3.97, 5.588, 2.532], [6.544, 0.616, 9.376], [0.288, 11.078, 3.144], [10.774, 6.934, 5.029], [10.16, 10.605, 8.123], [6.442, 8.856, 10.222], [9.246, 3.887, 6.348], [10.639, 11.083, 5.49], [0.956, 6.606, 10.181], [5.069, 9.872, 1.436], [3.54, 2.894, 3.596], [1.792, 1.307, 4.976], [7.337, 3.009, 4.309], [0.877, 6.952, 2.502], [5.605, 1.352, 0.972], [4.66, 5.05, 8.296], [0.802, 1.893, 1.524], [4.15, 7.434, 0.168], [9.127, 7.387, 2.524], [4.599, 4.946, 5.149], [0.115, 1.592, 10.075], [7.661, 4.715, 8.466], [2.934, 0.383, 2.144], [2.604, 0.049, 7.468], [3.989, 0.381, 10.525], [9.337, 4.879, 3.733], [6.465, 2.751, 7.528], [9.497, 9.208, 10.306], [7.973, 10.632, 2.146], [10.422, 2.461, 4.205], [7.892, 7.042, 5.075], [9.252, 2.177, 0.651], [8.316, 1.176, 6.924], [9.112, 2.487, 8.983], [8.535, 6.843, 11.002], [2.036, 5.784, 7.67], [2.326, 7.919, 4.828], [5.546, 8.806, 6.334], [7.158, 5.199, 1.408], [1.079, 10.114, 0.589], [2.467, 4.197, 9.958], [5.714, 3.236, 10.163], [8.429, 9.727, 5.898]], "Sr": [[6.439, 5.302, 3.676], [8.917, 0.342, 10.295], [5.112, 2.592, 5.541], [1.623, 11.016, 9.676], [9.654, 9.701, 3.619], [0.287, 4.204, 2.598], [4.376, 5.046, 0.231], [3.954, 6.855, 6.492], [7.58, 1.744, 2.252], [8.53, 4.295, 10.769], [9.346, 6.182, 7.313], [1.298, 9.54, 6.354], [11.023, 7.929, 0.584], [4.686, 9.907, 8.56], [3.095, 7.908, 2.279], [0.596, 4.218, 6.294]]}}, "structure_relaxed_by_dft": {"cubic_cell_side_angstrom": 11.233, "positions_angstrom": {"Al": [[5.461, 8.412, 0.329], [1.491, 7.214, 8.596], [6.752, 1.001, 7.671], [5.447, 1.515, 10.439], [3.405, 4.64, 3.883], [8.983, 3.41, 4.672], [8.262, 3.128, 7.576], [1.124, 6.794, 4.223], [6.019, 4.084, 8.629], [9.329, 6.559, 4.072], [9.341, 11.046, 6.621], [3.11, 1.22, 3.7], [4.285, 0.171, 1.02], [10.934, 2.405, 0.331], [2.031, 1.524, 6.8], [3.025, 4.391, 8.29], [8.007, 8.166, 9.978], [6.6, 9.619, 2.38], [9.907, 8.964, 8.57], [7.881, 6.75, 1.368], [0.106, 0.99, 4.42], [5.323, 10.366, 5.324], [0.829, 4.839, 10.084], [1.174, 0.169, 1.698], [10.811, 2.523, 8.687], [7.172, 8.578, 5.571]], "O": [[6.384, 9.494, 4.12], [11.201, 7.955, 7.977], [0.392, 1.953, 7.263], [1.74, 5.097, 4.37], [2.664, 8.463, 8.248], [6.623, 7.975, 1.647], [11.109, 4.186, 0.2], [4.372, 0.25, 4.405], [2.892, 3.042, 7.121], [11.07, 4.295, 8.702], [8.392, 8.07, 8.265], [5.647, 0.171, 6.688], [3.961, 5.596, 2.542], [6.534, 0.611, 9.356], [0.311, 11.023, 3.146], [10.764, 6.922, 5.031], [10.125, 10.613, 8.128], [6.412, 8.827, 10.184], [9.249, 3.879, 6.343], [10.632, 11.062, 5.483], [0.948, 6.59, 10.155], [5.05, 9.848, 1.424], [3.529, 2.898, 3.571], [1.792, 1.32, 4.958], [7.312, 3.016, 4.329], [0.872, 6.927, 2.499], [5.599, 1.345, 0.97], [4.651, 5.056, 8.286], [0.792, 1.888, 1.554], [4.125, 7.409, 0.151], [9.104, 7.367, 2.521], [4.584, 4.932, 5.151], [0.108, 1.588, 10.074], [7.654, 4.713, 8.447], [2.925, 0.379, 2.13], [2.612, 0.035, 7.431], [3.977, 0.382, 10.497], [9.328, 4.866, 3.737], [6.449, 2.749, 7.519], [9.466, 9.187, 10.289], [7.964, 10.618, 2.099], [10.38, 2.432, 4.18], [7.886, 7.032, 5.075], [9.236, 2.181, 0.673], [8.304, 1.199, 6.889], [9.082, 2.471, 8.974], [8.513, 6.819, 10.975], [2.026, 5.764, 7.654], [2.342, 7.897, 4.813], [5.536, 8.796, 6.305], [7.141, 5.177, 1.415], [1.056, 10.099, 0.563], [2.458, 4.175, 9.94], [5.705, 3.233, 10.142], [8.42, 9.726, 5.899]], "Sr": [[6.419, 5.299, 3.681], [8.883, 0.334, 10.324], [5.107, 2.584, 5.529], [1.598, 10.989, 9.63], [9.618, 9.693, 3.611], [0.272, 4.211, 2.599], [4.368, 5.027, 0.247], [3.961, 6.843, 6.495], [7.565, 1.76, 2.268], [8.513, 4.279, 10.751], [9.339, 6.171, 7.31], [1.3, 9.504, 6.327], [10.998, 7.907, 0.583], [4.668, 9.891, 8.529], [3.089, 7.895, 2.273], [0.601, 4.197, 6.284]]}}, "run_times": ["melt and quench on the learned potential PET-MAD-S 1.6 (with VASP's single points, to correct its pressure), 6 runs (97 to 102 atoms): 9,338 to 9,883 s each on 4 vCPUs (AMD EPYC).", "r²SCAN+rVV10 relaxation in VASP, 6 runs (97 to 102 atoms): 390 to 1,935 s each on 16 vCPUs (AMD EPYC).", "r²SCAN response to a field in VASP, 4 runs (97 to 102 atoms): 804 to 1,548 s each on 16 vCPUs (AMD EPYC, Intel Xeon).", "r²SCAN+rVV10 force constants in VASP, 4 runs (97 to 102 atoms): 595 to 935 s each on 16 vCPUs (AMD EPYC, Intel Xeon).", "r²SCAN+rVV10 elastic constants in VASP, 6 runs (97 to 102 atoms): 807 to 1,334 s each on 16 vCPUs (AMD EPYC).", "HSE06 levels in VASP, 4 runs (97 to 102 atoms): 199 to 220 s each on 16 vCPUs (AMD EPYC, Intel Xeon).", "r²SCAN optical spectrum in VASP, 4 runs (97 to 102 atoms): 664 to 825 s each on 16 vCPUs (AMD EPYC).", "r²SCAN response to a field in VASP (again, by damped steps, as the Born charges had missed their sum rule) (102 atoms): 2,074 s on 16 vCPUs (Intel Xeon)."]}